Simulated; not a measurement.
{"formula": "MgGa2Cl8", "space_group": "C2/c", "property": "relaxed structure and formation energy", "method": {"name": "r²SCAN+rVV10", "program": "dft", "known_error": "On crystals of molecules or chains in our tests, it missed measured formation enthalpies by 0.07 eV per atom and volumes by 3% on average. Its competing phases and elements may have used any of our builds. Put on one zero, their energies agreed within 0.13 meV per atom in nine of ten, but about one magnetic run in fifty ended in another state."}, "notes": ["The hull is built from a list of measured and predicted phases of these elements, in the same method. Most of those were relaxed by a learned potential and then loosely by DFT, which in a few left the potential's cell as it was.", "A label such as Cl1 counts that element's sites, in the structure's order.", "The formation energy is relative to hcp Mg, α-Ga and Cl₂ molecules.", "Our list of phases has no other structure of this formula, so none was compared.", "The gap of a halide in r²SCAN+rVV10 is typically 25 to 35% too narrow, by our tests."], "caution": "Some of these results are doubtful; see the notes after them.", "structure": {"cell": {"a": 17.03, "b": 7.514, "c": 11.691, "beta": 131.86}, "sites": [["Mg", "4e", 0, -0.0134, 0.25], ["Ga", "8f", 0.0902, 0.2578, 0.536], ["Cl", "8f", 0.0716, 0.2273, 0.1898], ["Cl", "8f", 0.0897, 0.2552, 0.7245], ["Cl", "8f", 0.1594, 0.0124, 0.5291], ["Cl", "8f", 0.1662, 0.4937, 0.5525]], "relaxed_in": "r²SCAN+rVV10", "before_relaxation": {"source": "a calculated one from the Alexandria database", "space_group": "C2/c", "cell": {"a": 17.831, "b": 8.772, "c": 11.796, "beta": 127.91}, "sites": [["Mg", "4e", 0, 0.0102, 0.25], ["Ga", "8f", 0.083, 0.2377, 0.533], ["Cl", "8f", 0.0637, 0.2129, 0.1736], ["Cl", "8f", 0.0834, 0.2072, 0.7213], ["Cl", "8f", 0.1473, 0.0331, 0.5076], ["Cl", "8f", 0.1511, 0.4484, 0.555]]}}, "values": {"formation_energy_eV_per_atom": -1.62, "energy_above_hull_meV_per_atom": 0, "cohesive_energy_eV_per_atom": 3.29, "band_gap_eV": 4.69, "gap_is_direct": true, "least_direct_gap_eV": 4.69, "density_g_per_cm3": 2.67, "volume_Å3_per_atom": 25.32, "magnetic_order": "none", "dimensions_of_bonding": 1, "is_polar": false, "nearest_neighbours_Å": {"Ga–Cl": 2.13, "Mg–Cl": 2.5}, "neighbours": {"Mg": "6 Cl (2 at 2.50, 2 at 2.52 and 2 at 2.53 Å) [MgCl₆ octahedron, angles 83 to 97°]", "Ga": "4 Cl (1 at 2.13, 2 at 2.21 and 1 at 2.22 Å) [GaCl₄ tetrahedron, angles 98 to 113°]", "Cl1": "1 Ga at 2.21 Å and 1 Mg at 2.53 Å", "Cl2": "1 Ga at 2.21 Å and 1 Mg at 2.52 Å", "Cl3": "1 Ga at 2.22 Å and 1 Mg at 2.50 Å", "Cl4": "1 Ga at 2.13 Å"}, "shortest_distances_of_other_pairs_Å": {"Mg–Ga": 3.29}, "lowest_mixture_of_other_formulas": [{"formula": "GaCl3", "space_group": "P2_1/c", "share_of_atoms": 0.727, "formation_energy_eV_per_atom": -1.366, "structure_is_by_analogy": true}, {"formula": "MgCl2", "space_group": "R-3m", "share_of_atoms": 0.273, "formation_energy_eV_per_atom": -2.229, "structure_is_from": "the Materials Project"}], "energy_above_that_mixture_meV_per_atom": -19}, "notes_on_the_results": {"notes": ["DFT reaches this structure both by itself and after a learned potential has taken the relaxation's first steps. No distortion of lower symmetry was looked for, except any that an order of spins or orbitals brings, so the crystal may be unstable against one.", "The crystal's relaxation moved far from the starting structure.", "Through its 6 Cl, Mg shares edges with 2 Ga, and corners with 2 Ga. Through its 4 Cl, Ga shares an edge with 1 Mg, and a corner with 1 Mg.", "The strongest bonds, judged by their lengths, form chains, and the shortest contact between those is Cl–Cl at 3.61 Å.", "The GaCl₃ in the mixture lies 5 meV per atom below a measured form, which is in space group C2/m (COD 8103997).", "No moments survive from a start with parallel spins.", "The band gap is direct, at Γ."]}, "run_times": {"relaxation_and_ground_state": ["The learned potential PET-MAD, first guess at the structure, which DFT may not use (22 atoms): 15 s on 4 vCPUs (Intel Xeon).", "r²SCAN+rVV10 single point, 2 runs (22 atoms, spin-polarised): 6 s (18 k-points) and 19 s (16 k-points) on 16 vCPUs.", "r²SCAN+rVV10 relaxation, 5 runs (22 atoms): from 9 s (18 k-points, 2 steps) to 30 s (18 k-points, 7 steps) on 16 vCPUs, summing to 73 s.", "r²SCAN+rVV10 single point with band energies, 2 runs (22 atoms, 18 k-points): 12 s (bands at 5 k-points) and 17 s (bands at 46 k-points) on 16 vCPUs (Intel Xeon).", "Together these used 35 vCPU-minutes."]}}